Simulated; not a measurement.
{"formula": "Mn2FeAl3", "space_group": "P4/mmm", "property": "electric field gradients and quadrupole couplings", "method": {"name": "r²SCAN", "program": "dft", "known_error": "In our tests on 74 crystals, none a known magnet or with a U, 83 quadrupole couplings lay typically 10% from the measured ones, but small ones can be far off, and in four salts with nearly degenerate d orbitals Fe's Mössbauer splittings were mostly 1.6 to 3 times too large."}, "notes": ["The gradients are for atoms at rest. Vzz is the tensor's principal value of largest size. A coupling is the size of eQVzz/h, for the isotope's tabulated quadrupole moment Q (Stone, IAEA, INDC(NDS)-0833, 2021). A site's number counts its element's sites in the structure's order.", "The gradients are those of the magnetic state, whose order, uneven filling of the orbitals or slight distortion can give a site a gradient or an asymmetry that the structure's symmetry forbids. Where it makes a site's atoms differ, the largest is given. An NQR line leaves out the hyperfine field of that order, which would split it.", "The remaining notes are on the crystal's structure and ground state.", "r²SCAN puts the magnetic metals Cr, Fe and Co too low in energy beside many of their compounds, so one that has been made can seem unstable, most of all where that element is among its competing phases.", "r²SCAN can give a metal moments that are too large, or that the real one lacks, and can choose the wrong order."], "caution": "Some of these results are doubtful; see the notes after them.", "structure": {"cell": {"a": 2.717, "c": 10.779}, "sites": [["Mn", "2g", 0, 0, 0.3319], ["Fe", "1a", 0, 0, 0], ["Al", "1d", 0.5, 0.5, 0.5], ["Al", "2h", 0.5, 0.5, 0.1657]], "relaxed_in": "r²SCAN", "starting_structure": "a calculated one from the Alexandria database"}, "values": {"sites": {"Mn": {"Vzz_1e21_V_per_m2": 5.18, "asymmetry": 0.0, "isotope": "55Mn", "quadrupole_coupling_size_MHz": 41.3, "highest_NQR_line_MHz": 12.4}, "Fe": {"Vzz_1e21_V_per_m2": 2.74, "asymmetry": 0.0}, "Al1": {"Vzz_1e21_V_per_m2": -1.5, "asymmetry": 0.0, "Vzz_axis": "along c", "isotope": "27Al", "quadrupole_coupling_size_MHz": 5.32, "highest_NQR_line_MHz": 1.6}, "Al2": {"Vzz_1e21_V_per_m2": -0.6, "asymmetry": 0.0, "Vzz_axis": "along c", "isotope": "27Al", "quadrupole_coupling_size_MHz": 2.12, "highest_NQR_line_MHz": 0.636}}}, "ground_state": {"method": "r²SCAN", "program": "dft", "energy_above_hull_meV_per_atom": 17, "magnetic_order": "ferrimagnetic"}, "notes_on_the_results": {"notes": ["By Löwdin's projections, Al1's p orbital along the axis of Vzz holds 0.96 electrons, and the two across it 0.79 each on average; Al2's p orbital along the axis of Vzz holds 0.93 electrons, and the two across it 0.81 each on average. These counts move charge from anions to cations, so they compare only between sites with like neighbours, and to about 0.03 electron. In our tests an imbalance of under 0.2 electron followed the gradient poorly.", "At Mn and Fe, a coarser mesh of k-points may change the gradient by up to a quarter, or by 0.04 × 10²¹ V/m² where it is small."]}, "run_times": {"this_property": ["r²SCAN single point with electric field gradients, 2 runs (6 atoms, spin-polarised): 18 s (2,312 k-points) and 27 s (4,840 k-points) on 16 vCPUs (AMD EPYC).", "r²SCAN single point (6 atoms, 1,176 k-points, spin-polarised): 34 s on 4 vCPUs (AMD EPYC).", "Together these used 14 vCPU-minutes."]}}